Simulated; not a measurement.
{"formula": "C10H10Cl2N6O2Zn", "space_group": "P2_1/m", "property": "relaxed structure and formation energy", "method": {"name": "r²SCAN+rVV10", "program": "dft", "known_error": "On molecular and organic crystals with hydrogen in our tests, none with a Hubbard U, it put 14 formation energies 0.1 eV per atom below their measured enthalpies, and made volumes 5% too small, on average. Its competing phases and elements may have used any of our builds. Put on one zero, their energies agreed within 0.13 meV per atom in nine of ten, but about one magnetic run in fifty ended in another state."}, "notes": ["The hull is built from a list of measured and predicted phases of these elements, in the same method. Most of those were relaxed by a learned potential and then loosely by DFT, which in a few left the potential's cell as it was.", "The formation energy leaves out zero-point energy, which matters with so much hydrogen, and in our tests those of compounds rich in N–H bonds lay 0.06 to 0.19 eV per atom below their measured enthalpies.", "The cohesive energy is relative to free atoms, and not to free molecules.", "An organic compound can lie far above the hull and still keep, since its bonds change only over high barriers.", "The groups are judged by their atoms' distances, and leave out bonds to metals.", "A label such as C1 counts that element's sites, in the structure's order.", "The formation energy is relative to hcp Zn, graphite, O₂ molecules, N₂ molecules, H₂ molecules and Cl₂ molecules.", "Our list of phases has no other structure of this formula, so none was compared.", "In a crystal of molecules, the gap in r²SCAN+rVV10 was typically 35 to 45% narrower than by G₀W₀ in our tests."], "values": {"formation_energy_eV_per_atom": -0.307, "energy_above_hull_meV_per_atom": 194, "cohesive_energy_eV_per_atom": 4.8, "band_gap_eV": 2.78, "gap_is_direct": false, "least_direct_gap_eV": 2.8, "density_g_per_cm3": 1.93, "volume_Å3_per_atom": 10.61, "magnetic_order": "none", "covalent_groups_of_non_metals_per_formula_unit": {"C5H5N3O": 2}, "dimensions_of_bonding": 0, "is_polar": false, "nearest_neighbours_Å": {"N–H": 1.01, "C–H": 1.08, "C–O": 1.24, "C–N": 1.33, "Zn–N": 2.06, "Zn–Cl": 2.2}, "neighbours": {"Zn": "2 N at 2.06 Å and 2 Cl at 2.20 Å [ZnN₂Cl₂ tetrahedron, angles 100 to 130°]", "C1, C2 and C3": "1 H at 1.08 Å, 1 N at 1.33 to 1.34 Å and 1 C at 1.39 Å (N–C–C 120 to 122°)", "C4": "1 N at 1.33 Å and 2 C at 1.39 and 1.49 Å", "C5": "1 O at 1.24 Å, 1 N at 1.33 Å (O–C–N 124°) and 1 C at 1.49 Å", "O": "1 C at 1.24 Å", "N1": "2 C at 1.33 Å (117° apart)", "N2": "2 H at 1.01 and 1.03 Å (119° apart) and 1 C at 1.33 Å", "N3": "2 C at 1.33 and 1.34 Å (118° apart) and 1 Zn at 2.06 Å", "H1, H3 and H5": "1 C at 1.08 Å", "H2": "1 N at 1.01 Å, facing 1 N at 2.40 Å (N–H···N 129°)", "H4": "1 N at 1.03 Å, facing 1 O at 1.79 Å (N–H···O 176°)", "Cl1 and Cl2": "1 Zn at 2.20 Å"}, "lowest_mixture_of_other_formulas": [{"formula": "C", "share_of_atoms": 0.295}, {"formula": "Zn(NH3)2Cl2", "space_group": "Ima2", "share_of_atoms": 0.254, "formation_energy_eV_per_atom": -0.771, "structure_is_by_analogy": true}, {"formula": "NH4CH2O2N", "space_group": "Ibam", "share_of_atoms": 0.203, "formation_energy_eV_per_atom": -0.731, "structure_is_from": "the Materials Project"}, {"formula": "NH4Cl", "space_group": "P-43m", "share_of_atoms": 0.111, "formation_energy_eV_per_atom": -0.706, "structure_is_from": "the Materials Project"}, {"formula": "N2", "space_group": "P4_2/mnm", "share_of_atoms": 0.092, "formation_energy_eV_per_atom": -0.047, "structure_is_from": "the Materials Project"}, {"formula": "ZnCO3", "space_group": "R-3c", "share_of_atoms": 0.046, "formation_energy_eV_per_atom": -1.623, "structure_is_from": "the Materials Project"}], "energy_above_that_mixture_meV_per_atom": 194}, "structure": {"cell": {"a": 5.226, "b": 19.019, "c": 6.815, "beta": 103.72}, "sites": [["Zn", "2e", 0.1436, 0.25, 0.1977], ["C", "4f", 0.218, 0.6041, 0.7167], ["C", "4f", 0.4103, 0.6506, 0.6853], ["C", "4f", 0.3628, 0.1362, 0.9852], ["C", "4f", 0.4459, 0.5888, 0.042], ["C", "4f", 0.4742, 0.5546, 0.2433], ["O", "4f", 0.3145, 0.0598, 0.6281], ["N", "4f", 0.2355, 0.5734, 0.8947], ["N", "4f", 0.2663, 0.5193, 0.2715], ["N", "4f", 0.3832, 0.1668, 0.1644], ["H", "4f", 0.0477, 0.5928, 0.595], ["H", "4f", 0.0989, 0.5159, 0.1617], ["H", "4f", 0.198, 0.1508, 0.8626], ["H", "4f", 0.2789, 0.0079, 0.4038], ["H", "4f", 0.3973, 0.6757, 0.5405], ["Cl", "2e", 0.1397, 0.25, 0.5194], ["Cl", "2e", 0.8164, 0.25, 0.9276]], "relaxed_in": "r²SCAN+rVV10", "before_relaxation": {"source": "a measured one from the Crystallography Open Database", "space_group": "P2_1/m", "cell": {"a": 5.43, "b": 19.763, "c": 6.84, "beta": 105.13}, "sites": [["Zn", "2e", 0.1858, 0.25, 0.19], ["C", "4f", 0.1984, 0.607, 0.7198], ["C", "4f", 0.3774, 0.6536, 0.6915], ["C", "4f", 0.3963, 0.1384, 0.981], ["C", "4f", 0.4278, 0.5906, 0.0437], ["C", "4f", 0.463, 0.5555, 0.2421], ["O", "4f", 0.3309, 0.0593, 0.6293], ["N", "4f", 0.2224, 0.5753, 0.8952], ["N", "4f", 0.2664, 0.5199, 0.2669], ["N", "4f", 0.4213, 0.1698, 0.1574], ["H", "4f", 0.0572, 0.5978, 0.6127], ["H", "4f", 0.1264, 0.5188, 0.1724], ["H", "4f", 0.2583, 0.1488, 0.8724], ["H", "4f", 0.279, 0.0022, 0.3774], ["H", "4f", 0.3565, 0.6738, 0.5653], ["Cl", "2e", 0.1855, 0.25, 0.5108], ["Cl", "2e", 0.8573, 0.25, 0.9244]]}}, "measured": ["Measured at 298 K: a = 5.430 Å, b = 19.763 Å, c = 6.840 Å and β = 105.13° (Acta Crystallographica E, 2012; COD 2234845). The relaxed volume is 7.1% smaller. In the measured cell, the relaxed fractional coordinates put the farthest atom 0.32 Å from its measured place."], "notes_on_the_results": {"notes": ["DFT reaches this structure both by itself and after a learned potential has taken the relaxation's first steps. No distortion of lower symmetry was looked for, except any that an order of spins or orbitals brings, so the crystal may be unstable against one.", "Its volume ends 7% smaller than in the measured structure from which it began. The calculation leaves out thermal and zero-point expansion.", "The strongest bonds, judged by their lengths, form separate ZnC₁₀O₂N₆H₁₀Cl₂ groups, and the shortest contact between those is O–H at 1.79 Å. Between atoms other than H it is O–N at 2.82 Å.", "No moments survive from a start with parallel spins.", "The band gap is indirect, from the zone-boundary point k = (0.5, 0, 0) to Γ. The least direct gap lies at a point near k = (0.33, 0, 0). Here k is in the reciprocal axes of the conventional cell."]}, "run_times": {"relaxation_and_ground_state": ["The learned potential PET-MAD, first guess at the structure, which DFT may not use (62 atoms): 59 s on 4 vCPUs (AMD EPYC).", "r²SCAN+rVV10 single point, 2 runs (62 atoms, spin-polarised): 19 s (12 k-points) and 21 s (16 k-points) on 16 vCPUs.", "r²SCAN+rVV10 relaxation, 4 runs (62 atoms): from 31 s (16 k-points, 2 steps) to 70 s (12 k-points, 14 steps) on 16 vCPUs (Intel Xeon), summing to 3.1 min.", "r²SCAN+rVV10 single point with band energies, 2 runs (62 atoms, 16 k-points): 20 s (bands at 51 k-points) and 22 s (bands at 20 k-points) on 16 vCPUs.", "Together these used 76 vCPU-minutes."]}}